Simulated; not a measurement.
{"formula": "GdThAs2", "space_group": "R-3m", "property": "Mössbauer parameters", "of": {"nucleus": "155Gd"}, "method": {"name": "r²SCAN+rVV10", "program": "our DFT code", "known_error": "In our tests its isomer shifts missed 17 measured ones by 0.02 mm/s on average, of a range of 0.7."}, "notes": ["The parameters are for atoms at rest. Velocities are for the γ ray of 86.5 keV. The coupling is eQVzz, for the ground level's tabulated quadrupole moment Q of +1270 mb (Stone, IAEA, INDC(NDS)-0833, 2021).", "The isomer shift is against a source in SmPd₃, from the density at the nucleus by a straight line that is fitted to the measured shifts of 17 sites. Thirteen of those sites are in closely related silicides, and none is in an oxide. In our tests on three metals, Vzz was 0.4 to 1.6 times the measured one.", "Spin–orbit coupling is left out, which can move the gradients at and beside Gd and Th. In our tests it moved some heavy elements' by next to nothing, and Bi's in Bi₂Se₃ by over half.", "The gradients are those of the magnetic state, whose order, uneven filling of the orbitals or slight distortion can give a site a gradient or an asymmetry that the structure's symmetry forbids."], "caution": "Some of these results are doubtful; see the notes after them.", "structure": {"cell": {"a": 4.199, "c": 20.455}, "sites": [["Gd", "3a", 0, 0, 0], ["Th", "3b", 0, 0, 0.5], ["As", "6c", 0, 0, 0.2517]], "relaxed_in": "r²SCAN+rVV10", "starting_structure": "a calculated one from the Alexandria database"}, "values": {"sites": {"Gd": {"isomer_shift_mm_per_s": 0.58, "quadrupole_coupling_mm_per_s": -0.34, "Vzz_1e21_V_per_m2": -0.76, "asymmetry": 0.13, "Vzz_axis": "at 53° to its shortest bond (to As)"}}}, "ground_state": {"method": "r²SCAN+rVV10", "program": "our DFT code", "energy_above_hull_meV_per_atom": 2, "magnetic_order": "antiferromagnetic"}, "repeats": [{"of": "a Mössbauer calculation", "report": ["Mössbauer parameters of ¹⁵⁵Gd, by VASP in r²SCAN+rVV10, for the crystal at rest. Every atom is held where it was in our DFT code's calculation of the quadrupole splitting.", "Gd: quadrupole coupling eQVzz −0.30 mm/s, from Vzz = −0.67 at 53° to its shortest bond (to As) and η = 0.14 (a coarser mesh of k-points changes it by 0.02 mm/s).", "Vzz is in 10²¹ V/m², and the coupling is for Q = +1270 mb, which is the ground level's.", "Spin–orbit coupling is left out, which can move the gradients at and beside Gd and Th.", "The isomer shift couldn't be repeated. Our PAW files for ABINIT, which repeats isomer shifts, lack Th.", "The number of sites follows from the structure, which the repeat holds, so it isn't checked."]}], "notes_on_the_results": {"notes": ["At Gd, a coarser mesh of k-points changes the quadrupole coupling by 0.02 mm/s.", "No hyperfine field is given, since in our tests at Eu and Gd its contact part was 3 to 8 times the whole measured field.", "The remaining notes are on the crystal's structure and ground state.", "r²SCAN+rVV10 can choose the wrong magnetic order in a metal."]}, "run_times": {"this_property": ["Our DFT code, r²SCAN+rVV10 single point with electric field gradients, 2 runs (8 atoms, spin-polarised): 62 s (972 k-points) and 1.9 min (2,000 k-points) on 16 vCPUs (Intel Xeon)."]}}